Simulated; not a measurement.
{"formula": "Pd2GeO6", "space_group": "C2/m", "property": "band gap", "method": {"name": "HSE06, without phonons or spin–orbit coupling, but for the values that name the coupling", "program": "dft", "known_error": "We have no test on such crystals, and in our tests on nine compounds of Pd, Pt or Ir without moments, none an oxide, fluoride or chloride, HSE06 missed the measured gap by 0.3 eV on average, either way."}, "notes": ["If this gap lies between the filled and the empty d levels of Pd, excitations within that shell can absorb light far below it.", "HSE06's band edges were sought on its k-mesh, at points where the ground state's bands lie at or near their edges, and where its own levels pointed to a narrower gap. So a place that symmetry doesn't fix is usually taken from those bands, and is only rough.", "Coordinates of k are in the reciprocal axes of the conventional cell."], "values": {"band_gap_eV": 2.84, "gap_type": "indirect", "valence_top_at": "near k = (1, 0.1, 0)", "conduction_bottom_at": "Γ", "least_direct_gap_eV": 3.2, "least_direct_gap_at": "near k = (0.28, 0, 0)", "band_gap_with_spin_orbit_eV": 2.85}, "structure": {"cell": {"a": 12.231, "b": 2.971, "c": 5.565, "beta": 96.67}, "sites": [["Pd", "4i", 0.3362, 0, 0.6696], ["Ge", "2a", 0, 0, 0], ["O", "4i", 0.1545, 0, 0.0885], ["O", "4i", 0.1725, 0, 0.5713], ["O", "4i", 0.4984, 0, 0.7743]], "relaxed_in": "r²SCAN+rVV10", "starting_structure": "a calculated one from the Alexandria database"}, "ground_state": {"method": "r²SCAN+rVV10", "program": "dft", "energy_above_hull_meV_per_atom": 76, "band_gap_eV": 1.52, "magnetic_order": "none"}, "notes_on_the_results": {"notes": ["The gap with spin–orbit coupling is HSE06's, plus the 0.01 eV that the coupling adds to the gap in r²SCAN on this structure."]}, "run_times": {"this_property": ["HSE06 single point with band energies (9 atoms, 96 k-points, bands at 7 k-points): 17 s on 16 vCPUs (AMD EPYC).", "r²SCAN single point, 2 runs (9 atoms): 6 s (96 k-points) and 18 s (450 k-points) on 4 vCPUs (AMD EPYC).", "r²SCAN single point with band energies, 3 runs (9 atoms, 96 k-points): from 8 s (bands at 15 k-points) to 14 s (bands at 183 k-points) on 4 vCPUs (AMD EPYC), summing to 35 s.", "r²SCAN+SOC single point with band energies (9 atoms, 96 k-points, with a search for the band edges over many further k-points): 10 s on 16 vCPUs (AMD EPYC).", "Together these used 11 vCPU-minutes.", "Of these, the runs added for a study of the band edges with spin–orbit coupling (methods run: r²SCAN, r²SCAN+SOC) used 6.6 vCPU-minutes.", "A calculation may also rest on runs that weren't added for it."]}}